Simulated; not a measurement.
{"formula": "Na3MnTi2Te6", "space_group": "C2/m", "property": "refractive index and optical absorption", "method": {"name": "r²SCAN+rVV10 by independent particles, moved to HSE06's gap, without excitons, local fields, phonons or spin–orbit coupling", "program": "dft", "known_error": "In our test on PbTe, whose gap spin–orbit coupling nearly closes, this method falsely made it a solar cell of 28% efficiency."}, "notes": ["Spin–orbit coupling, which is left out, may change the gap and this spectrum.", "HSE06 can hold up moments and open a false gap in a compound that is really a metal, as many with one d electron or a mixed valence are.", "The onsets share the error of HSE06's gap. In our tests on 44 magnetic insulators of 3d metals, HSE06 missed the measured gap, mostly an edge of absorption, by 0.7 eV on average, and was usually too wide.", "Coordinates of k are in the reciprocal axes of the conventional cell.", "The remaining notes are on the crystal's structure and ground state.", "r²SCAN+rVV10 can choose the wrong magnetic order, or give one to a crystal that really has none."], "caution": "Some of these results are doubtful; see the notes after them.", "structure": {"cell": {"a": 7.13, "b": 12.207, "c": 7.768, "beta": 107.84}, "sites": [["Na", "2a", 0, 0, 0], ["Na", "4g", 0, 0.3275, 0], ["Mn", "2d", 0, 0.5, 0.5], ["Ti", "4h", 0, 0.1514, 0.5], ["Te", "4i", 0.2375, 0, 0.7284], ["Te", "8j", 0.2365, 0.3299, 0.7058]], "relaxed_in": "r²SCAN+rVV10", "starting_structure": "a calculated one from the Alexandria database"}, "values": {"refractive_index_at_long_wavelengths": 3.58, "electronic_permittivity": 12.8, "refractive_index_at_589_nm": 3.09, "refractive_index_at_589_nm_by_polarisation": {"at 38° from a": 3.05, "along b": 3.06, "at 20° from c": 3.17}, "birefringence_at_long_wavelengths": 0.975, "birefringence_at_589_nm": 0.12, "abbe_number": null, "onset_of_direct_absorption_at_1_per_μm_eV": 0.69, "onset_above_band_gap_eV": 0.09, "onset_of_direct_absorption_at_10_per_μm_eV": 1.03, "direct_absorption_at_589_nm_per_μm": 20, "efficiency_of_an_ideal_solar_cell_0.5_μm_thick_by_direct_absorption_percent": 18.3}, "ground_state": {"method": "r²SCAN+rVV10", "program": "dft", "energy_above_hull_meV_per_atom": 19, "magnetic_order": "ferromagnetic", "kind_of_order_is_decided_in_this_method": false}, "notes_on_the_results": {"notes": ["Spin–orbit coupling takes much of r²SCAN+rVV10's gap, so this spectrum, which lacks it, may be far from the real one.", "Every transition is moved up by 0.49 eV, which makes the least direct gap 0.68 eV, as in HSE06. The band gap in HSE06 is 0.60 eV, and without phonons nothing is absorbed between the two.", "The transition across r²SCAN+rVV10's least direct gap, at the zone-boundary point k = (0, 1, 0), is weak: its Kane energy 2|p|²/m is 0.42 eV, as a mean over polarisations. The first transition at that point whose mean Kane energy is 1 eV or more lies 2.26 eV higher.", "Some polarisation reaches 1 per μm at 0.68 eV, and at 0.89 eV all of them do, a spread of 0.21 eV. The first polarisation lies at 7° from a and the last perpendicular to the ab plane, 83° apart.", "Up to 8 eV, the mean ε₂, smoothed by 0.1 eV, has peaks of 11 at 1.3 eV, 9.0 at 3.7 eV and 7.0 at 6.7 eV.", "Light of 589 nm lies above the direct gap, so the index there is the real part of a complex one, which we haven't tested and which can change fast with the wavelength. The mean index rises by 0.0663 from 656 to 486 nm, for an Abbe number of 31.6, which doesn't count, since the crystal absorbs at or near those wavelengths.", "Sunlight (AM1.5G) offers 62.1 mA/cm² above the band gap of 0.60 eV, of which a film 500 nm thick on a mirror, with no reflection at its front, absorbs 59.6 by direct transitions. With only the radiative loss of a perfect absorber with that gap, a film's efficiency would be 18.3%. That is as uncertain as the absorption near the edge.", "The shift exceeds the gap that it corrects, so the strength of the absorption near the edge is uncertain. Where that absorption is strong, the index is uncertain too, even at long wavelengths. In a magnet one shift for all transitions is crude, and those within an ion's own shell, which colour many such crystals, are missing. If p, d or f levels of Te form a band edge, spin–orbit coupling mixes them, which can brighten a weak or forbidden transition, though not one that parity forbids, and can shrink the spread between polarisations.", "The remaining notes are on the crystal's structure and ground state.", "The magnetic order is undecided, since the lowest states are too close to rank with confidence.", "Calculated moments can open a gap as narrow as this crystal's in one that is really a metal, as r²SCAN's do in TaSe₂, though a real gap may also be wider."]}, "run_times": {"this_property": ["HSE06 single point with band energies, 3 runs (12 atoms, 3×3×3 k-mesh, spin-polarised): from 2.1 min to 3.4 min (both of those: bands at 11 k-points) on 16 vCPUs (Intel Xeon), summing to 8.4 min.", "PBEsol+U single point, 6 runs (12 atoms, 8 k-points, spin-polarised): 11 to 26 s each on 4 vCPUs (Intel Xeon), summing to 1.7 min.", "PBEsol+U search for the lowest filling of the orbitals (12 atoms, 8 k-points, spin-polarised, light settings): 7.8 min on 4 vCPUs (Intel Xeon).", "r²SCAN+rVV10 single point with independent-particle optics (12 atoms, 336 k-points, 168-point k-mesh for the optics, 157 bands, k·p interpolation between the k-points, spin-polarised): 2.9 min on 16 vCPUs (Intel Xeon).", "r²SCAN+rVV10 single point with independent-particle optics (12 atoms, 336 k-points, 1 k-point for the optics, 31 empty bands, spin-polarised): 1.9 min on 16 vCPUs (Intel Xeon).", "Together these used 4.1 vCPU-hours."]}}